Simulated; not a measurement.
{"formula": "TiFeSb", "space_group": "Pnma", "property": "Bader charges", "method": {"name": "r²SCAN, with Bader's analysis of the density", "program": "our DFT code", "known_error": "In our tests on over 100 crystals, our DFT code's and VASP's mean charges of an element differed by 0.01 e in the median, and by about 0.3 e at most, in perchlorates, where our DFT code's match a calculation with all the electrons."}, "notes": ["A Bader charge is not an oxidation state: in a salt it's usually smaller, and in an alloy it also counts how the atoms share the space.", "Our own script averages the atoms' charges, and gives any maximum of the density on a bond between two like atoms of a non-metal or metalloid to those atoms.", "Electrons between the atoms, as in an electride, count as an atom's unless the density has a maximum there.", "The values leave out spin–orbit coupling.", "The remaining notes are on the crystal's structure and ground state.", "r²SCAN puts the magnetic metals Cr, Fe and Co too low in energy beside many of their compounds, so one that has been made can seem unstable, most of all where that element is among its competing phases.", "r²SCAN can give a metal moments that are too large, or that the real one lacks, and can choose the wrong order."], "caution": "The crystal's structure or ground state is in some doubt; see the notes after the results.", "values": {"mean_charges_e": {"Ti": 1.22, "Fe": -0.26, "Sb": -0.97}, "mean_basin_volumes_Å3": {"Ti": 11.7, "Fe": 13.9, "Sb": 25.7}}, "structure": {"cell": {"a": 6.638, "b": 4.239, "c": 7.285}, "sites": [["Ti", "4c", 0.0027, 0.25, 0.241], ["Fe", "4c", 0.1293, 0.25, 0.5743], ["Sb", "4c", 0.2407, 0.25, 0.9112]], "relaxed_in": "r²SCAN", "starting_structure": "a guess, made by putting other elements into a known structure and scaling its cell"}, "ground_state": {"method": "r²SCAN", "program": "our DFT code", "energy_above_hull_meV_per_atom": 113, "magnetic_order": "antiferromagnetic"}, "notes_on_the_results": {"notes": ["The remaining notes are on the crystal's structure and ground state.", "Another structure of this formula, one from the Materials Project in space group F-43m, lies 91 meV per atom below the crystal."]}, "run_times": {"this_property": ["Our DFT code, r²SCAN single point with Bader charges (12 atoms, 432 k-points, spin-polarised): 86 s on 16 vCPUs (Intel Xeon)."]}}